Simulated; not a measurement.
{"property": "XPS core-level shifts at a defect", "host": "rutile SnO₂", "formula": "SnO2", "space_group": "P4_2/mnm", "defect": "Nb on a site of Sn", "symbol": "Nb_Sn(+1)", "charge": 1, "series": ["Core-level shifts of the host's atoms around a guest on a site of Sn in rutile SnO₂"], "method": "Every value is calculated by DFT, and not measured, in the plane-wave PAW program VASP 6.6.1. The cell has 120 sites, on a lattice from r²SCAN in our DFT code, with one mean-value k-point, a cutoff of 410 eV and the PAW files Nb_sv, O and Sn_d. The start is the lowest state of this charge in an earlier search of many sites, shapes and spins, in r²SCAN and HSE06. Its relaxation is in the meta-GGA r²SCAN, as a closed shell. That state's bonds, charges and core levels are used to choose at most three atoms, within 5.5 Å of the defect. On that structure, r²SCAN, the screened hybrid HSE06 and the GGA PBEsol give each one's binding energy as the difference of two total energies (ΔSCF), without and with a whole core hole. Its electron leaves the cell, the valence electrons relax, and the atoms and the other core electrons are held. The hole has no spin, and there is no spin–orbit coupling. Such an energy holds a constant of the PAW file, so only its shift is given, from a reference in the same supercell. Our own code aligns each cell with the perfect one by its far atoms' core levels, and takes out the potential of a charged defect's images, as Kumagai and Oba's point charges (Phys. Rev. B 89, 195205) in the crystal's calculated static permittivity. Bader charges are from critic2, with the smooth valence density summed in the whole density's basins, so they can differ from all-electron ones. The warm-ups start from neutral atoms' density, which in a charged cell draws a harmless warning from VASP's mixer (BRMIX).", "definitions": "A positive shift is to a higher binding energy. It's that between two peaks of one sample, with one Fermi level, in the limit of few defects. A defect that moves the Fermi level also moves all the peaks together, which isn't counted. A charged defect's own potential is counted, with no screening by free carriers or by a nearby defect of the other sign. The initial-state part is from the Kohn–Sham core level in the ground state, and the screening part is the rest, which is negative where the electrons screen the hole better than at the reference. The final state is the one that an SCF with a closed shell reached, and there are no satellites, widths or intensities. Few atoms lie beside a dilute defect, so a shift doesn't show that its peak could be seen. A small v is a vacancy.", "lab_check": "This method missed its lab check, whose mark was a mean miss of 25%. On 36 shifts of a host's atom with one or two known bonds changed, r²SCAN's mean miss was 0.63 eV, or 56% of the measured shifts' mean size (59% in HSE06 and 52% in PBEsol). Of the 34 that were measured at 0.3 eV or more, it gave 33 the right sign and 1 almost no shift, but it gave the smaller shift of Si–H in silicon the wrong sign. All are lines of O, C, Si, Ge or As, so no metal's line was checked, and none was measured at a lone defect in a bulk crystal. They are of the same bond at a surface, at an interface or in a film, where its strain, screening and charge differ. Our shift was too large in 13 of the 14 where our defect was charged (mostly O–H), and too small in 15 of the 22 where it was neutral. On 6 shifts between two forms of a guest, mostly in heavily doped or implanted samples, r²SCAN's mean miss was 2.55 eV (89%), with every sign right. Most of that miss is from two shifts in SiO₂ between forms of opposite charge, which it made about 2.5 times too large.", "known_error": "In our tests in r²SCAN, a cell about twice as large moved 35 shifts at 16 charged defects by a mean 0.02 eV (1.5% of their mean size) and at most 0.08, and 12 shifts at 6 neutral ones by a mean 0.04 eV (6%) and at most 0.15, at a deep defect in silicon. A cutoff of 600 eV with harder PAW files for the light elements moved 20 shifts by a mean 0.01 eV (0.7%). Like atoms' core levels in the perfect cells differ by up to 0.04 eV, and mostly by under 0.01, so a shift of under 0.1 eV means little. Searching 61 defects again, with three times the random moves, found a lower state at 7 of their 183 stable charges (4%).", "notes": ["Nb's own line isn't given, as this defect is the reference for Nb's other forms in this crystal."], "lines": [{"line": "O 1s", "atom": "O2", "which": "the O whose bonds the defect changes most, or one of several such, which is on or near a site of its own, 2.0 Å from the nearest part of the defect", "neighbours_in_r²SCAN": "1 Nb at 1.99 Å and 2 Sn at 2.11 to 2.12 Å", "Bader_charge_in_r²SCAN_e": -1.25, "against": "the line of O in the perfect crystal", "shift_eV": {"r²SCAN": 0.45, "HSE06": 0.49, "PBEsol": 0.43}, "agreement_between_methods": "The three methods agree on the sign. They span 0.06 eV, or 13% of their mean size.", "parts_in_r²SCAN_eV": {"initial_state": 0.68, "screening": -0.23}, "alignment_and_images_included_in_r²SCAN_eV": 0.28, "reference_sites_in_r²SCAN": [{"neighbours": "3 Sn at 2.06 to 2.07 Å", "Bader_charge_e": -1.29}], "shift_in_r²SCAN_in_a_cell_of_288_sites_eV": 0.46}, {"line": "Sn 3d", "atom": "Sn8", "which": "of the Sn at and around the defect, the one with the largest initial-state shift, which is on or near a site of its own, 3.2 Å from the nearest part of the defect", "neighbours_in_r²SCAN": "6 O at 2.04 to 2.12 Å", "Bader_charge_in_r²SCAN_e": 2.58, "against": "the line of Sn in the perfect crystal", "shift_eV": {"r²SCAN": 0.5, "HSE06": 0.52, "PBEsol": 0.48}, "agreement_between_methods": "The three methods agree on the sign. They span 0.04 eV, or 8% of their mean size.", "parts_in_r²SCAN_eV": {"initial_state": 0.55, "screening": -0.05}, "alignment_and_images_included_in_r²SCAN_eV": 0.27, "reference_sites_in_r²SCAN": [{"neighbours": "6 O at 2.06 to 2.07 Å", "Bader_charge_e": 2.58}], "shift_in_r²SCAN_in_a_cell_of_288_sites_eV": 0.51}], "structure_in_r²SCAN": {"shape": "One Nb lies on a 6-fold site of Sn, with 6 O at 1.99 to 2.01 Å.", "largest_force_eV_per_Å": 0.02, "triplet_above_the_closed_shell_at_this_structure_and_k_point_eV": 2.69, "nearest_and_most_shifted_atoms": {"columns": "atom, x, y and z (Å from the defect's middle), Bader charge (e), and initial-state shift (eV; O 1s and Sn 3d) from its own site in the perfect crystal, or for one of the defect's own atoms from its reference", "rows": ["Nb1 0.000 0.000 0.000 +2.89 –", "O2 -0.909 0.908 -1.524 -1.25 +0.68", "O3 -0.908 0.908 1.525 -1.25 +0.68", "O4 0.911 -0.909 -1.523 -1.25 +0.68", "O5 0.911 -0.908 1.526 -1.25 +0.67", "O6 -1.416 -1.422 0.001 -1.25 +0.59", "O7 1.418 1.422 0.001 -1.25 +0.59", "Sn8 0.002 -0.001 -3.208 +2.58 +0.55", "Sn9 0.002 -0.001 3.209 +2.58 +0.55", "O10 -3.310 1.461 0.001 -1.28 +0.30", "O11 -1.462 3.311 0.001 -1.28 +0.30", "O12 3.313 -1.462 0.001 -1.28 +0.30", "O13 1.464 -3.312 0.001 -1.28 +0.30", "Sn14 -2.386 -2.391 -1.601 +2.58 +0.35", "Sn15 2.387 2.390 -1.601 +2.58 +0.35", "Sn16 -2.385 -2.391 1.603 +2.58 +0.35"]}, "primitive_cell_Å": ["0.0000 0.0000 3.2007", "4.7596 0.0000 0.0000", "0.0000 4.7596 0.0000"], "supercell_matrix": [[-2, 2, -1], [2, -1, -2], [-2, -2, 1]], "nearest_image_Å": 12.4}, "run_times": ["r²SCAN relaxation in VASP, with core levels and a triplet's single point (120 atoms): 447 s on 16 vCPUs (AMD EPYC).", "r²SCAN relaxation of the perfect cell in VASP, with core levels (120 atoms): 275 s on 16 vCPUs (AMD EPYC).", "r²SCAN single point in VASP, and its Bader charges in critic2, 2 runs (120 atoms): 169 to 286 s each on 16 vCPUs (AMD EPYC).", "r²SCAN single points without a core hole and with each, in VASP, from a semilocal warm-up, 3 runs (120 atoms): 376 to 500 s each on 16 vCPUs (AMD EPYC).", "HSE06 single point without a core hole, in VASP, from a semilocal warm-up, 2 runs (120 atoms): 607 to 693 s each on 16 vCPUs (AMD EPYC).", "HSE06 single point with a core hole, in VASP, from a semilocal warm-up, 4 runs (120 atoms): 590 to 1,626 s each on 16 vCPUs (AMD EPYC).", "PBEsol single points without a core hole and with each, in VASP, from a semilocal warm-up, 3 runs (120 atoms): 220 to 293 s each on 16 vCPUs (AMD EPYC).", "PBEsol single point without a core hole, in VASP, from a semilocal warm-up (120 atoms): 95 s on 16 vCPUs (Intel Xeon).", "r²SCAN relaxation in VASP, with core levels and a triplet's single point (288 atoms): 1,995 s on 32 vCPUs (AMD EPYC).", "r²SCAN relaxation of the perfect cell in VASP, with core levels (288 atoms): 574 s on 32 vCPUs (Intel Xeon).", "r²SCAN single points without a core hole and with each, in VASP, from a semilocal warm-up, 3 runs (288 atoms): 980 to 1,972 s each on 32 vCPUs (AMD EPYC, Intel Xeon)."]}